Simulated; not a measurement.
{"formula": "Sr3WO6", "space_group": "C2/m", "property": "electric field gradients and quadrupole couplings", "method": {"name": "r²SCAN", "program": "dft", "known_error": "In our tests on 74 crystals, 83 quadrupole couplings of various elements lay typically 10% from the measured ones, and within 25% four times in five, though small ones can be far off."}, "notes": ["The gradients are for atoms at rest. Vzz is the tensor's principal value of largest size. A coupling is the size of eQVzz/h, for the isotope's tabulated quadrupole moment Q (Stone, IAEA, INDC(NDS)-0833, 2021). A site's number counts its element's sites in the structure's order.", "Spin–orbit coupling is left out, which can move the gradients at and beside W. In our tests it moved some heavy elements' by next to nothing, and Bi's in Bi₂Se₃ by over half.", "We haven't compared a gradient at W with measurement, so the known error doesn't cover it.", "The remaining notes are on the crystal's structure and ground state.", "In a wide-gap oxide of Ti, V, Nb, Ta, Mo or W, the gap in r²SCAN is typically 0 to 15% below the measured edge of absorption, by our tests."], "caution": "Some of these results are doubtful; see the notes after them.", "values": {"sites": {"Sr1": {"Vzz_1e21_V_per_m2": -5.82, "asymmetry": 0.2, "isotope": "87Sr", "quadrupole_coupling_size_MHz": 42.9, "highest_NQR_line_MHz": 7.12}, "Sr2": {"Vzz_1e21_V_per_m2": -5.57, "asymmetry": 0.81, "isotope": "87Sr", "quadrupole_coupling_size_MHz": 41.1, "highest_NQR_line_MHz": 6.47}, "W": {"Vzz_1e21_V_per_m2": -3.14, "asymmetry": 0.65}, "O1": {"Vzz_1e21_V_per_m2": -1.42, "asymmetry": 0.14, "Vzz_axis": "at 81° to its shortest bond (to W)", "isotope": "17O", "quadrupole_coupling_size_MHz": 0.879, "highest_NQR_line_MHz": 0.263}, "O2": {"Vzz_1e21_V_per_m2": -0.99, "asymmetry": 0.84, "Vzz_axis": "at 74° to its shortest bond (to W)", "isotope": "17O", "quadrupole_coupling_size_MHz": 0.615, "highest_NQR_line_MHz": 0.167}}}, "structure": {"cell": {"a": 10.099, "b": 5.902, "c": 5.984, "beta": 123.55}, "sites": [["Sr", "2a", 0, 0, 0], ["Sr", "4i", 0.2445, 0, 0.7233], ["W", "2d", 0, 0.5, 0.5], ["O", "4i", 0.2878, 0, 0.1789], ["O", "8j", 0.0637, 0.2712, 0.3479]], "relaxed_in": "r²SCAN", "starting_structure": "a calculated one from the Alexandria database"}, "ground_state": {"method": "r²SCAN", "program": "dft", "energy_above_hull_meV_per_atom": 25, "magnetic_order": "none"}, "notes_on_the_results": {"notes": ["By Löwdin's projections, O1's p orbital along the axis of Vzz holds 1.67 electrons, and the two across it 1.64 each on average; O2's p orbital along the axis of Vzz holds 1.67 electrons, and the two across it 1.64 each on average. These counts move charge from anions to cations, so they compare only between sites with like neighbours, and to about 0.03 electron. In our tests an imbalance of under 0.2 electron followed the gradient poorly.", "Where the asymmetry is near 1, Vzz's sign and axis say little.", "The remaining notes are on the crystal's structure and ground state.", "The crystal lies 25 meV per atom above another structure of this formula, one from the Materials Project in space group P1."]}, "run_times": {"this_property": ["r²SCAN single point with electric field gradients (10 atoms, 294 k-points): 11 s on 4 vCPUs (AMD EPYC).", "r²SCAN single point (10 atoms, 294 k-points): 15 s on 4 vCPUs (AMD EPYC).", "Together these used 1.7 vCPU-minutes."]}}